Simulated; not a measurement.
{"material": "amorphous SiO₂/largely crystalline HfO₂ with an oxide layer of Te, at 10.9×10¹⁴ cations/cm²", "family": "thinner and thicker dipole layers between amorphous silica and largely crystalline hafnia", "design": {"dopant": "Te", "codopant": null, "share": 50, "cations": 12}, "added_cations_1e14_per_cm2": {"Te": 10.88}, "method": "Learned potentials made this structure. NEP89 quenched the two films, and PET-MAD relaxed them, and then, with every mass set to 25 u, melted the middle of the stack at 5000 K, held it at 3200 K for 4.5 ps, cooled it to 1400 K in 9 ps and then to 100 K, and relaxed it. r²SCAN at 500 eV (PAW, Γ point, dipole correction) then relaxed it for up to 12 steps, towards 0.12 eV/Å. Atoms tagged 0 stayed where the potentials put them, and those tagged 2 moved as one body. The undoped stacks' and crystalline oxides' values were calculated beforehand in the DFT code, with the same PAW files. A threshold shift is the vacuum step of a blank, which is the same stack with a layer of HfO₂, less this stack's. The blank's layer has as many cations as this one. What HSE06 adds to the blank is taken from a blank with eight. No cell was tested for whether bonds still join the silica to the hafnia.", "check_against_measurements": "At this dose the method failed its check. With La, Al and Y, mean shifts from the blank were 0.37 V off, where predicting no shift gives 0.29, though the three came out in the measured order. From the stack with no layer, which wasn't the check's zero, they were 0.20 V off. The measured values were interpolated or scaled from other doses, and the other elements and quantities are unchecked at this one. No measured shift was compared for Te.", "limits": "There is no silicon channel, gate metal or fixed charge, and the layer was put at the interface by hand. The potentials have no explicit long-range electrostatics. PET-MAD's energies favour large dipoles more than r²SCAN's do, so it probably exaggerates differences between layers. The slab's free faces can set its gap. The melt's height is fixed by an assumed volume for each oxide, which the added thickness mostly repeats.", "note": "This is one small glass. Its step scatters from glass to glass by 0.6 to 1.2 V, depending on the layer, so only the mean of many is a prediction. A state's shares are as the DFT code divides it among the atoms, and another division would give other shares.", "zero_of_the_shifts": "The blank only adds HfO₂ to HfO₂, which should shift nothing, yet its vacuum step lies 0.41 ± 0.05 V from that of the stack with no layer, for an unknown cause. So the zero of these shifts is unsure by about that much, and those from the blank were mostly more negative than the measured ones.", "threshold_shift_of_all_cells_V": {"mean": -0.941, "standard_error": 0.08, "cells": 128, "mean_from_the_stack_with_no_layer": -0.531}, "r2SCAN": {"vacuum_step_hafnia_less_silica_eV": -2.034, "slab_gap_eV": 3.127, "highest_filled_state_shares": {"Si": 0.03, "O": 0.74, "Hf": 0.0, "Te": 0.23}, "lowest_empty_state_shares": {"Si": 0.0, "O": 0.46, "Hf": 0.07, "Te": 0.47}, "threshold_shift_V": 0.988, "largest_force_left_eV_per_angstrom": 0.084, "dopants": {"Te": {"effective_coordination_number": 3.23, "oxygen_bond_angstrom": 1.921, "share_of_its_oxygens_on_Si": 0.26, "share_of_its_oxygens_on_Hf": 0.51}}, "Si_O_Si_bridges": 43, "oxygens_on_one_Si": 10, "O_O_bonds": 0}, "structure_from_the_learned_potentials": {"cell_angstrom": [10.5, 10.5, 32.0], "elements": "Si O O Si Si Si Si O O Si Si O Si O O O O O O Si O O Si O O O O Si O Si O Si O O O O O O Si O O O Si O Si O Si Si O Si O Si Si O O Si O O O O O O O Si O Si O O O O O O O O O Hf Hf Hf O O O Hf O Hf O Hf O Hf Hf Hf O O O Hf O O Hf Hf O O Hf Hf O O O Hf O O Hf O O Hf O O O O O Hf Hf O O Hf O O Hf O O Hf Hf O O O O O O O O O O O Hf O O O Te Te O O Te O O Te O Te O O O O Te O O O O O Te O Te O Te Te O O O O O O Te Te O O", "tags": "000110000011010101110110011001011111011101001111100011011110010010101010121212222212222122112112112121211122111211212122112212222111211211211122111111111111111111111111111111111111", "positions_angstrom": [[0.76, 0.581, 6.038], [4.452, 4.374, 8.204], [8.65, 3.185, 6.927], [1.133, 1.127, 12.252], [9.78, 5.593, 10.253], [4.683, 7.5, 6.738], [5.706, 1.906, 6.131], [0.191, 9.733, 6.745], [2.17, 0.05, 5.386], [8.631, 1.666, 6.338], [7.022, 6.477, 10.888], [4.107, 7.204, 10.872], [9.533, 9.768, 7.888], [6.38, 5.12, 11.532], [4.379, 6.017, 6.125], [0.35, 4.865, 11.256], [1.183, 1.844, 6.964], [0.404, 0.583, 13.587], [8.591, 6.211, 11.231], [6.755, 1.107, 13.002], [5.341, 3.475, 5.866], [5.706, 9.962, 9.461], [3.815, 7.402, 12.48], [3.704, 10.429, 7.641], [3.813, 7.754, 8.094], [5.831, 1.099, 14.297], [8.166, 9.171, 10.374], [9.352, 4.511, 7.531], [2.787, 3.875, 6.227], [10.232, 3.544, 11.995], [4.206, 8.718, 5.747], [7.225, 4.029, 12.434], [10.304, 9.706, 9.291], [4.178, 6.189, 13.453], [6.522, 2.56, 12.238], [6.368, 10.483, 11.906], [7.197, 1.58, 5.588], [4.624, 8.621, 13.295], [3.22, 4.333, 9.289], [6.412, 7.886, 11.427], [8.646, 0.603, 7.581], [3.644, 3.938, 10.811], [1.56, 3.396, 7.175], [2.054, 3.38, 8.72], [3.181, 7.304, 9.522], [0.16, 2.096, 11.39], [9.655, 8.54, 10.226], [1.539, 8.813, 11.423], [10.082, 7.054, 9.564], [7.62, 7.162, 7.886], [9.89, 1.242, 5.345], [4.726, 0.668, 8.671], [6.598, 9.395, 10.739], [1.822, 10.4, 11.494], [8.622, 8.436, 7.883], [9.465, 0.633, 14.356], [6.978, 6.636, 9.276], [3.954, 1.482, 9.812], [3.521, 7.477, 15.741], [9.582, 4.357, 9.127], [0.354, 4.46, 6.896], [10.446, 8.592, 11.631], [4.675, 0.869, 5.411], [4.265, 4.461, 6.58], [9.106, 9.699, 14.976], [3.661, 10.243, 6.016], [2.578, 5.818, 9.333], [8.454, 5.859, 7.302], [2.047, 8.364, 9.948], [5.608, 1.663, 7.748], [2.357, 2.117, 12.643], [6.298, 7.531, 6.999], [3.953, 2.652, 15.923], [6.586, 1.575, 26.653], [3.474, 2.882, 20.995], [5.148, 1.574, 25.127], [4.598, 0.676, 15.872], [10.403, 5.069, 25.123], [6.26, 10.323, 24.84], [9.031, 5.068, 26.591], [3.734, 6.829, 24.648], [10.398, 1.573, 25.124], [10.199, 5.396, 23.074], [5.145, 8.575, 25.133], [3.732, 10.327, 24.644], [7.733, 10.322, 26.225], [8.992, 3.314, 24.64], [1.03, 6.803, 22.188], [7.736, 6.821, 26.225], [7.736, 3.318, 26.223], [9.805, 4.46, 15.997], [2.307, 4.2, 18.767], [3.775, 8.579, 26.605], [4.356, 9.5, 19.135], [4.359, 5.353, 20.401], [8.986, 6.824, 24.64], [3.008, 10.349, 22.611], [6.279, 10.28, 22.347], [1.334, 8.574, 26.652], [1.028, 10.281, 21.712], [2.483, 6.824, 26.229], [9.439, 10.294, 22.361], [6.269, 3.322, 24.832], [5.562, 9.34, 15.801], [7.853, 4.884, 22.334], [9.524, 3.424, 22.437], [1.02, 3.321, 24.832], [6.592, 5.07, 26.653], [2.573, 3.385, 22.676], [7.525, 5.777, 19.559], [9.031, 3.068, 20.535], [2.485, 3.321, 26.226], [5.146, 5.16, 22.922], [10.193, 8.284, 22.98], [1.012, 6.823, 24.839], [0.256, 9.643, 17.287], [1.01, 10.324, 24.838], [8.429, 6.88, 22.674], [2.481, 10.325, 26.229], [9.027, 8.574, 26.595], [9.579, 6.763, 20.978], [6.198, 4.832, 21.184], [3.776, 1.574, 26.601], [3.741, 3.32, 24.644], [4.116, 6.943, 22.372], [6.261, 6.824, 24.841], [1.339, 5.071, 26.652], [10.397, 8.574, 25.125], [5.152, 5.071, 25.128], [8.177, 3.372, 18.059], [2.265, 1.535, 23.193], [4.358, 3.558, 13.323], [8.982, 10.324, 24.638], [2.418, 8.216, 22.635], [4.942, 1.102, 22.931], [6.587, 8.573, 26.655], [2.541, 5.564, 22.62], [6.069, 9.617, 20.433], [1.334, 1.577, 26.654], [9.539, 10.315, 20.215], [2.093, 8.771, 16.305], [10.058, 1.58, 23.079], [3.78, 5.072, 26.597], [9.026, 1.568, 26.598], [7.068, 7.942, 19.812], [9.47, 5.667, 19.311], [0.079, 3.584, 13.574], [7.806, 0.948, 21.981], [4.062, 2.329, 11.745], [9.657, 7.191, 18.301], [8.655, 3.682, 11.772], [5.222, 7.717, 14.914], [4.952, 8.726, 23.012], [7.785, 2.176, 19.445], [6.297, 3.078, 20.218], [3.422, 0.001, 20.599], [6.397, 6.98, 21.426], [5.695, 7.861, 18.569], [2.987, 2.517, 19.229], [0.857, 3.573, 21.804], [2.83, 10.4, 15.547], [7.82, 8.851, 22.55], [1.215, 1.598, 19.396], [2.274, 7.936, 12.55], [0.891, 10.191, 19.799], [4.785, 0.462, 17.864], [7.799, 4.084, 15.921], [8.337, 1.001, 13.268], [0.597, 3.202, 15.353], [3.13, 6.276, 19.256], [7.39, 4.522, 13.956], [7.424, 5.749, 16.488], [0.458, 7.664, 15.655], [2.067, 4.619, 14.998], [2.792, 8.753, 18.139], [3.766, 7.736, 20.431], [3.944, 4.344, 14.959], [9.478, 8.482, 16.477], [9.547, 1.831, 15.442], [1.471, 6.428, 20.191]]}, "structure_after_r2SCAN": {"cell_angstrom": [10.5, 10.5, 32.0], "elements": "Si O O Si Si Si Si O O Si Si O Si O O O O O O Si O O Si O O O O Si O Si O Si O O O O O O Si O O O Si O Si O Si Si O Si O Si Si O O Si O O O O O O O Si O Si O O O O O O O O O Hf Hf Hf O O O Hf O Hf O Hf O Hf Hf Hf O O O Hf O O Hf Hf O O Hf Hf O O O Hf O O Hf O O Hf O O O O O Hf Hf O O Hf O O Hf O O Hf Hf O O O O O O O O O O O Hf O O O Te Te O O Te O O Te O Te O O O O Te O O O O O Te O Te O Te Te O O O O O O Te Te O O", "tags": "000110000011010101110110011001011111011101001111100011011110010010101010121212222212222122112112112121211122111211212122112212222111211211211122111111111111111111111111111111111111", "positions_angstrom": [[0.76, 0.581, 6.038], [4.452, 4.374, 8.204], [8.65, 3.185, 6.927], [1.33, 1.156, 12.204], [9.832, 5.624, 10.21], [4.683, 7.5, 6.738], [5.706, 1.906, 6.131], [0.191, 9.733, 6.745], [2.17, 0.05, 5.386], [8.631, 1.666, 6.338], [7.085, 6.502, 10.893], [4.129, 7.202, 10.857], [9.533, 9.768, 7.888], [6.506, 5.114, 11.526], [4.379, 6.017, 6.125], [0.486, 4.953, 11.152], [1.183, 1.844, 6.964], [0.613, 0.715, 13.586], [8.665, 6.26, 11.216], [6.98, 1.145, 12.962], [5.341, 3.475, 5.866], [5.706, 9.99, 9.496], [3.831, 7.378, 12.471], [3.704, 10.429, 7.641], [3.813, 7.754, 8.094], [6.163, 1.194, 14.327], [8.184, 9.169, 10.361], [9.352, 4.511, 7.531], [2.787, 3.875, 6.227], [10.448, 3.609, 11.904], [4.206, 8.718, 5.747], [7.433, 4.069, 12.404], [10.308, 9.732, 9.286], [4.198, 6.135, 13.393], [6.764, 2.597, 12.239], [6.455, 10.516, 11.925], [7.197, 1.58, 5.588], [4.642, 8.61, 13.267], [3.211, 4.351, 9.272], [6.451, 7.899, 11.442], [8.646, 0.603, 7.581], [3.654, 3.979, 10.791], [1.56, 3.396, 7.175], [2.054, 3.38, 8.72], [3.188, 7.299, 9.516], [0.413, 2.166, 11.323], [9.679, 8.549, 10.212], [1.563, 8.791, 11.421], [10.109, 7.08, 9.514], [7.62, 7.162, 7.886], [9.89, 1.242, 5.345], [4.726, 0.668, 8.671], [6.627, 9.415, 10.752], [1.891, 10.363, 11.467], [8.622, 8.436, 7.883], [9.65, 0.765, 14.3], [6.995, 6.646, 9.284], [3.932, 1.486, 9.805], [3.726, 7.581, 15.749], [9.582, 4.357, 9.127], [0.354, 4.46, 6.896], [10.467, 8.596, 11.619], [4.675, 0.869, 5.411], [4.265, 4.461, 6.58], [9.306, 9.88, 15.04], [3.661, 10.243, 6.016], [2.565, 5.829, 9.3], [8.454, 5.859, 7.302], [2.047, 8.344, 9.942], [5.608, 1.663, 7.748], [2.632, 2.039, 12.59], [6.298, 7.531, 6.999], [4.156, 2.789, 15.899], [7.036, 1.868, 26.618], [3.912, 3.175, 20.96], [5.597, 1.867, 25.092], [4.861, 0.875, 15.825], [10.853, 5.362, 25.088], [6.71, 10.616, 24.805], [9.48, 5.361, 26.556], [4.184, 7.122, 24.613], [10.848, 1.866, 25.089], [10.635, 5.695, 23.043], [5.595, 8.868, 25.098], [4.182, 10.62, 24.61], [8.183, 10.615, 26.19], [9.442, 3.606, 24.605], [1.47, 7.097, 22.17], [8.185, 7.114, 26.19], [8.186, 3.611, 26.188], [10.081, 4.643, 15.828], [2.749, 4.511, 18.794], [4.224, 8.872, 26.57], [4.773, 9.77, 19.089], [4.801, 5.681, 20.431], [9.436, 7.116, 24.606], [3.443, 10.637, 22.577], [6.704, 10.561, 22.276], [1.784, 8.867, 26.617], [1.464, 10.559, 21.659], [2.933, 7.116, 26.195], [9.864, 10.597, 22.335], [6.719, 3.615, 24.797], [5.747, 9.445, 15.727], [8.294, 5.171, 22.31], [9.962, 3.71, 22.408], [1.469, 3.614, 24.797], [7.041, 5.363, 26.618], [3.019, 3.68, 22.642], [7.989, 6.056, 19.508], [9.434, 3.319, 20.53], [2.935, 3.614, 26.191], [5.608, 5.46, 22.898], [10.63, 8.573, 22.947], [1.462, 7.116, 24.804], [0.577, 9.863, 17.281], [1.46, 10.617, 24.804], [8.868, 7.181, 22.641], [2.931, 10.618, 26.194], [9.476, 8.866, 26.56], [10.017, 7.059, 20.943], [6.654, 5.131, 21.146], [4.226, 1.867, 26.566], [4.191, 3.613, 24.609], [4.554, 7.223, 22.348], [6.711, 7.117, 24.807], [1.789, 5.364, 26.617], [10.847, 8.867, 25.09], [5.602, 5.364, 25.093], [8.648, 3.693, 18.04], [2.711, 1.826, 23.156], [4.561, 3.53, 13.314], [9.432, 10.617, 24.603], [2.865, 8.5, 22.612], [5.399, 1.392, 22.906], [7.036, 8.866, 26.62], [2.973, 5.852, 22.628], [6.544, 9.895, 20.347], [1.783, 1.87, 26.619], [9.961, 10.667, 20.176], [2.373, 8.968, 16.329], [10.506, 1.871, 23.045], [4.229, 5.365, 26.562], [9.476, 1.861, 26.563], [7.505, 8.226, 19.73], [9.93, 5.903, 19.325], [0.378, 3.669, 13.457], [8.232, 1.239, 21.982], [4.247, 2.393, 11.644], [10.216, 7.339, 18.248], [8.862, 3.727, 11.736], [5.386, 7.849, 14.88], [5.406, 9.007, 22.977], [8.214, 2.49, 19.38], [6.729, 3.394, 20.139], [3.911, 0.283, 20.586], [6.892, 7.281, 21.373], [6.102, 8.114, 18.537], [3.435, 2.839, 19.189], [1.295, 3.864, 21.787], [3.105, 10.543, 15.514], [8.258, 9.156, 22.525], [1.675, 1.923, 19.376], [2.291, 7.906, 12.546], [1.298, 10.532, 19.755], [5.188, 0.7, 17.794], [8.099, 4.365, 15.848], [8.568, 0.958, 13.126], [0.81, 3.31, 15.246], [3.586, 6.593, 19.251], [7.636, 4.637, 13.9], [7.819, 6.076, 16.314], [0.723, 7.917, 15.596], [2.265, 4.69, 14.948], [3.191, 8.983, 18.136], [4.222, 8.04, 20.415], [4.148, 4.468, 14.857], [9.785, 8.691, 16.494], [9.66, 2.042, 15.299], [1.948, 6.736, 20.192]]}, "run_times": ["melt and quench of 2 cells with the learned potential PET-MAD, 64 runs (180 atoms): 2,871 to 10,060 s each on 4 vCPUs (AMD EPYC, Intel Xeon).", "r²SCAN relaxation, 128 runs (180 atoms): 181 to 1,734 s each on 16 vCPUs (AMD EPYC, Intel Xeon).", "HSE06 single point, 4 runs (180 atoms): 1,315 to 2,470 s each on 16 vCPUs (Intel Xeon)."]}